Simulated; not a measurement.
{"formula": "IrI3", "space_group": "C2/m", "property": "refractive index and optical absorption", "method": {"name": "r²SCAN+rVV10 by independent particles, moved to HSE06's gap, without excitons, local fields, phonons or spin–orbit coupling", "program": "dft", "known_error": "In our tests on 54 crystals with direct gaps over 1.2 eV, it missed the refractive index measured below the gap by 3% on average, while Abbe numbers were about a quarter too high, and absorption near the edge was often only half the measured."}, "notes": ["Local fields would lower the index and the absorption most for light polarised perpendicular to its layers. In our tests on four layered semiconductors, that index less the one within the layers was 0.2 to 0.6 too high, so a large birefringence may be half the real one, and a small one many times too small or of the wrong sign. If p, d or f levels of Ir and I form a band edge, spin–orbit coupling mixes them, which can brighten a weak or forbidden transition, though not one that parity forbids, and can shrink the spread between polarisations.", "The onsets share the error of HSE06's gap. In our tests on nine compounds of Pd, Pt or Ir without moments, none an oxide, fluoride or chloride, HSE06 missed the measured gap by 0.3 eV on average, either way.", "Coordinates of k are in the reciprocal axes of the conventional cell.", "The remaining notes are on the crystal's structure and ground state.", "In our tests on compounds of Rh, Ir, Pd, Pt or Au with oxygen or a halogen, the gap in r²SCAN+rVV10 was typically 30 to 50% narrower than HSE06's, which may itself be too wide."], "caution": "Some of these results are doubtful; see the notes after them.", "values": {"refractive_index_at_long_wavelengths": 2.67, "electronic_permittivity": 7.11, "refractive_index_at_589_nm": 3.01, "refractive_index_at_589_nm_by_polarisation": {"nearly perpendicular to the ab plane": 2.81, "at 4° from a": 3.1, "along b": 3.1}, "birefringence_at_long_wavelengths": 0.209, "birefringence_at_589_nm": 0.296, "abbe_number": null, "onset_of_direct_absorption_at_1_per_μm_eV": 2.39, "onset_above_band_gap_eV": 0.15, "onset_of_direct_absorption_at_10_per_μm_eV": 2.68, "direct_absorption_at_589_nm_per_μm": 0, "efficiency_of_an_ideal_solar_cell_0.5_μm_thick_by_direct_absorption_percent": 13.7}, "structure": {"cell": {"a": 6.824, "b": 11.822, "c": 6.833, "beta": 108.02}, "sites": [["Ir", "4g", 0, 0.1666, 0], ["I", "4i", 0.2184, 0, 0.232], ["I", "8j", 0.247, 0.3238, 0.2296]], "relaxed_in": "r²SCAN+rVV10", "starting_structure": "a calculated one from the Materials Project"}, "ground_state": {"method": "r²SCAN+rVV10", "program": "dft", "energy_above_hull_meV_per_atom": 0, "magnetic_order": "none"}, "notes_on_the_results": {"notes": ["Every transition is moved up by 0.80 eV, which makes the least direct gap 2.25 eV, as in HSE06. That is also its band gap, to within 0.02 eV.", "The transition across r²SCAN+rVV10's least direct gap, at the zone-boundary point k = (0, 1, 0), is forbidden or nearly so: its Kane energy 2|p|²/m is under 0.01 eV. The first transition at that point whose mean Kane energy is 1 eV or more lies 1.31 eV higher.", "Some polarisation reaches 1 per μm at 2.37 eV, and at 2.50 eV all of them do, a spread of 0.13 eV. The first polarisation lies along b and the last at 17° from c, 90° apart.", "Up to 9 eV, the mean ε₂, smoothed by 0.1 eV, has peaks of 7.6 at 3.3 eV, 8.9 at 4.3 eV and 7.2 at 7.2 eV.", "The mean index rises by 0.5315 from 656 to 486 nm, for an Abbe number of 3.8, which doesn't count, since the crystal absorbs at or near those wavelengths.", "Sunlight (AM1.5G) offers 9.9 mA/cm² above the band gap of 2.24 eV, of which a film 500 nm thick on a mirror, with no reflection at its front, absorbs 7.7. With only the radiative loss of a perfect absorber with that gap, a film's efficiency would be 13.7%.", "Spin–orbit coupling, which is left out, narrows the least direct gap by 0.08 eV, and may move the onsets by as much."]}, "run_times": {"this_property": ["HSE06 single point with band energies (8 atoms, 4×4×4 k-mesh, bands at 5 k-points): 25 s on 16 vCPUs (AMD EPYC).", "r²SCAN+rVV10 single point with independent-particle optics (8 atoms, 4×4×4 k-mesh, 124 bands, k·p interpolation between the k-points): 2.1 min on 4 vCPUs (Intel Xeon).", "r²SCAN+rVV10 single point with independent-particle optics (8 atoms, 4×4×4 k-mesh, 1 k-point for the optics, 24 empty bands): 47 s on 4 vCPUs (Intel Xeon).", "Together these used 18 vCPU-minutes."]}}